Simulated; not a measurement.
{"material": "amorphous Er₂Mg₂O₅ on GaN", "family": "amorphous insulators on GaN and silicon carbide", "design": {"channel": "GaN", "host": "Mg", "guest": "Er", "share": 0.5, "nitrogen": 0}, "what": "one cell of amorphous Er₂Mg₂O₅", "formula": "Er24Mg24O60", "method": "Quenched from the melt with the learned potential PET-MAD, which also gave the vibrations, and relaxed with its cell in r²SCAN (our DFT code). The gap with vibrations is from one snapshot, so its difference from the gap at rest is noisy. A gap is at Γ. It passes over one filled level for every 20 anions, and up to as many empty ones that are spread over fewer than ten atoms. The optical permittivity is from r²SCAN in VASP.", "check_against_measurements": {"summary": "Barriers for holes were compared with 18 photoemission values from three groups, mostly of simple oxides on GaN. A change of insulator within one group's values was 0.63 eV off, against 1.03 eV for predicting no change, but among the metal oxides alone it was hardly better than predicting no change. Barriers for electrons failed the same check (1.6 eV off, no better than no change), and oxynitrides, the interface's own dipole and the other properties are unchecked.", "properties": {"barrier for holes": {"bar": "missed, with an error in a change of 0.63 eV, where 0.5 was allowed and predicting no change gives 1.03", "least_change_taken_as_resolved": "0.65 eV"}}, "failed": {"barrier for electrons": "an error in a change of 1.63 eV, against a bar of 0.50 and 1.60 for predicting no change"}}, "known_limit": "Against 12 measured cases on GaN and SiC, ten of this method's conduction edges were within about 0.8 eV, as often high as low. MgO's was about 3 eV too low, and that of an oxide of Al and Ti 1.5 eV too high. So a change in the barrier for electrons between insulators was no better than predicting none. Where our DFT code holds a lanthanide's 4f shell in the core, it uses pslibrary's PAW files with an added f projector. That projector was set by agreement with VASP, so a repeat in VASP isn't wholly independent.", "caveats": ["The learned potential treated Er as Y. DFT has Er with its 4f shell in the core, so the edges leave out any 4f levels.", "By our own rule, a cell is partly crystallised if its cations' strongest Bragg peak is over half a perfect crystal's. Glassy ones have 0.15 to 0.4 of it, and some lie between.", "The hybrid's gaps of these glasses can miss those of real films by about 2 eV either way. Silica's is 9.9 eV against a measured 8.9 (Afanas'ev and Stesmans, 2000), and MgO's barriers on GaN are 2.3 eV for holes and 0.1 for electrons, against a measured 1.2 and 2.8 (Supardan and colleagues, 2019)."], "quench_ps": 14.1, "partly_crystallised": false, "density_g_cm3": 6.31, "optical_permittivity_zz": 3.364, "gap_ev": {"r2scan": 3.561, "hse06": 4.554, "dielectric_dependent_pbe0": 5.714, "dielectric_dependent_pbe0_with_vibrations": 5.655}, "cations": {"Er": {"anions_around": 6.167, "median_bond_angstrom": 2.258}, "Mg": {"anions_around": 4.375, "median_bond_angstrom": 1.999}}, "largest_force_left_ev_angstrom": 0.053, "structure_from_learned_potential": {"lattice_angstrom": [[11.46, 0.0, 0.0], [0.0, 11.46, 0.0], [0.0, 0.0, 11.46]], "sites_fractional": [["O", 0.5955, 0.3005, 0.7878], ["O", 0.3328, 0.3712, 0.4326], ["Er", 0.6199, 0.1787, 0.9409], ["O", 0.9867, 0.1495, 0.114], ["O", 0.5182, 0.797, 0.4265], ["Mg", 0.0706, 0.7242, 0.8246], ["O", 0.5736, 0.3893, 0.2455], ["Mg", 0.8045, 0.6534, 0.2173], ["O", 0.0338, 0.7004, 0.4323], ["Er", 0.4562, 0.9772, 0.519], ["O", 0.6394, 0.7052, 0.2204], ["Mg", 0.6841, 0.4594, 0.9788], ["O", 0.731, 0.8742, 0.7449], ["Mg", 0.9084, 0.5396, 0.0373], ["O", 0.9809, 0.035, 0.736], ["Mg", 0.0227, 0.5618, 0.3213], ["O", 0.8994, 0.4592, 0.5841], ["Mg", 0.2227, 0.0092, 0.3385], ["Mg", 0.8957, 0.1732, 0.673], ["O", 0.3998, 0.5405, 0.6967], ["O", 0.1823, 0.7309, 0.6848], ["O", 0.3987, 0.826, 0.1151], ["Mg", 0.2984, 0.8493, 0.6917], ["Er", 0.5082, 0.661, 0.5814], ["Mg", 0.3577, 0.5294, 0.3828], ["Er", 0.4607, 0.0182, 0.1274], ["O", 0.9397, 0.6738, 0.7081], ["Mg", 0.5633, 0.8929, 0.805], ["Mg", 0.1741, 0.7472, 0.5163], ["O", 0.1081, 0.1954, 0.9047], ["Er", 0.3685, 0.0913, 0.8415], ["Er", 0.9924, 0.1691, 0.317], ["Mg", 0.9816, 0.777, 0.0503], ["Er", 0.5239, 0.3352, 0.4237], ["Er", 0.3624, 0.7847, 0.3093], ["O", 0.924, 0.9196, 0.9611], ["O", 0.0658, 0.012, 0.4176], ["O", 0.1693, 0.2104, 0.5519], ["O", 0.6042, 0.748, 0.9081], ["Er", 0.7596, 0.1492, 0.4453], ["O", 0.2308, 0.9881, 0.7633], ["O", 0.3392, 0.2614, 0.7517], ["Mg", 0.8739, 0.3975, 0.422], ["Er", 0.4372, 0.4143, 0.8249], ["O", 0.1346, 0.421, 0.6885], ["O", 0.763, 0.5226, 0.1164], ["O", 0.8466, 0.5577, 0.356], ["Er", 0.1865, 0.2085, 0.0842], ["Er", 0.4236, 0.3927, 0.1196], ["O", 0.8171, 0.2816, 0.3103], ["Er", 0.9783, 0.8634, 0.3428], ["O", 0.6377, 0.0022, 0.4623], ["O", 0.1829, 0.1668, 0.2721], ["Er", 0.9784, 0.4938, 0.7829], ["O", 0.5162, 0.0085, 0.9385], ["O", 0.0519, 0.3944, 0.3812], ["O", 0.0241, 0.6048, 0.153], ["O", 0.1331, 0.8161, 0.9668], ["Mg", 0.2351, 0.872, 0.0877], ["Er", 0.7676, 0.6973, 0.8175], ["O", 0.5183, 0.4982, 0.9874], ["Mg", 0.8364, 0.9809, 0.8214], ["O", 0.462, 0.182, 0.5236], ["O", 0.3017, 0.6662, 0.4494], ["Mg", 0.1891, 0.3177, 0.8171], ["O", 0.8729, 0.8156, 0.1864], ["Er", 0.913, 0.251, 0.9553], ["Er", 0.0917, 0.9993, 0.9], ["O", 0.8128, 0.8285, 0.4625], ["Mg", 0.5892, 0.177, 0.6504], ["Mg", 0.5768, 0.5635, 0.2898], ["O", 0.4623, 0.8231, 0.6739], ["O", 0.4132, 0.5854, 0.2212], ["Er", 0.8644, 0.6518, 0.5342], ["O", 0.456, 0.2111, 0.0563], ["Er", 0.7348, 0.4152, 0.6828], ["Er", 0.1222, 0.0409, 0.5972], ["O", 0.147, 0.5746, 0.8612], ["Er", 0.1614, 0.516, 0.0377], ["O", 0.7875, 0.0986, 0.9345], ["Er", 0.8296, 0.0039, 0.1104], ["O", 0.5222, 0.5244, 0.4436], ["O", 0.2365, 0.3844, 0.1764], ["O", 0.4997, 0.0453, 0.7128], ["O", 0.855, 0.0304, 0.3073], ["Mg", 0.2314, 0.5682, 0.7103], ["O", 0.26, 0.9147, 0.5249], ["O", 0.6743, 0.3043, 0.5346], ["Mg", 0.3218, 0.2669, 0.5779], ["O", 0.1772, 0.8624, 0.2514], ["O", 0.0092, 0.4167, 0.9794], ["O", 0.7512, 0.0977, 0.6392], ["O", 0.6443, 0.9887, 0.1689], ["Mg", 0.7356, 0.3655, 0.1915], ["O", 0.7781, 0.5035, 0.8496], ["O", 0.3937, 0.9837, 0.3151], ["Er", 0.6713, 0.8721, 0.3258], ["O", 0.9258, 0.669, 0.9331], ["O", 0.9314, 0.2161, 0.5102], ["Er", 0.5248, 0.692, 0.0625], ["O", 0.2598, 0.037, 0.0274], ["O", 0.8902, 0.308, 0.7716], ["O", 0.2888, 0.3857, 0.952], ["Mg", 0.2041, 0.3249, 0.3361], ["O", 0.7329, 0.3038, 0.0321], ["Mg", 0.0561, 0.3438, 0.5547], ["Mg", 0.7377, 0.9312, 0.588], ["O", 0.6914, 0.6099, 0.6404]]}, "structure_after_r2scan": {"lattice_angstrom": [[11.408, 0.088, 0.046], [0.088, 11.465, 0.179], [0.046, 0.179, 11.186]], "sites_fractional": [["O", 0.5954, 0.2995, 0.7932], ["O", 0.3375, 0.3712, 0.4269], ["Er", 0.6207, 0.1799, 0.9521], ["O", 0.9874, 0.151, 0.1172], ["O", 0.5257, 0.8008, 0.4303], ["Mg", 0.064, 0.7255, 0.8215], ["O", 0.5722, 0.3867, 0.2452], ["Mg", 0.8029, 0.6582, 0.2119], ["O", 0.0317, 0.6955, 0.4301], ["Er", 0.462, 0.9764, 0.5173], ["O", 0.636, 0.7132, 0.2212], ["Mg", 0.6751, 0.458, 0.9766], ["O", 0.7353, 0.8742, 0.7502], ["Mg", 0.8933, 0.5437, 0.0232], ["O", 0.9851, 0.0322, 0.7374], ["Mg", 0.0165, 0.5595, 0.3189], ["O", 0.8977, 0.4576, 0.585], ["Mg", 0.2255, 0.0037, 0.344], ["Mg", 0.8937, 0.1701, 0.6766], ["O", 0.3984, 0.5392, 0.6989], ["O", 0.1788, 0.7356, 0.6803], ["O", 0.4059, 0.8282, 0.1139], ["Mg", 0.2977, 0.8494, 0.6904], ["Er", 0.5061, 0.6615, 0.5822], ["Mg", 0.3604, 0.5322, 0.3855], ["Er", 0.4614, 0.0197, 0.1277], ["O", 0.937, 0.667, 0.7029], ["Mg", 0.5643, 0.8916, 0.8067], ["Mg", 0.1751, 0.7516, 0.5068], ["O", 0.105, 0.1956, 0.9046], ["Er", 0.3712, 0.088, 0.838], ["Er", 0.994, 0.1675, 0.3185], ["Mg", 0.9817, 0.7785, 0.0533], ["Er", 0.5288, 0.3393, 0.4262], ["Er", 0.3754, 0.7868, 0.3102], ["O", 0.9327, 0.9302, 0.9722], ["O", 0.0632, 0.007, 0.421], ["O", 0.1723, 0.2097, 0.5432], ["O", 0.6034, 0.7424, 0.9069], ["Er", 0.7604, 0.1491, 0.4452], ["O", 0.2336, 0.9904, 0.7621], ["O", 0.3419, 0.2587, 0.7503], ["Mg", 0.8681, 0.3938, 0.4239], ["Er", 0.4326, 0.4089, 0.8275], ["O", 0.1352, 0.4208, 0.6825], ["O", 0.7483, 0.5287, 0.1151], ["O", 0.8384, 0.5567, 0.3551], ["Er", 0.1898, 0.2079, 0.0825], ["Er", 0.4178, 0.3941, 0.1243], ["O", 0.8194, 0.2799, 0.3089], ["Er", 0.9745, 0.8638, 0.3476], ["O", 0.6418, 0.0024, 0.4596], ["O", 0.1838, 0.1634, 0.2721], ["Er", 0.9786, 0.4903, 0.775], ["O", 0.5199, 0.0138, 0.9384], ["O", 0.0488, 0.393, 0.3785], ["O", 0.0113, 0.6057, 0.1466], ["O", 0.136, 0.8147, 0.9666], ["Mg", 0.2388, 0.8684, 0.0893], ["Er", 0.7633, 0.6944, 0.8114], ["O", 0.5086, 0.4952, 0.9857], ["Mg", 0.8389, 0.979, 0.8284], ["O", 0.469, 0.1816, 0.5187], ["O", 0.3136, 0.6705, 0.4578], ["Mg", 0.1897, 0.315, 0.8131], ["O", 0.8685, 0.8222, 0.1929], ["Er", 0.9121, 0.2523, 0.9575], ["Er", 0.0962, 0.0018, 0.9021], ["O", 0.815, 0.8266, 0.4634], ["Mg", 0.5916, 0.1745, 0.6531], ["Mg", 0.5865, 0.5612, 0.2892], ["O", 0.4628, 0.8216, 0.6745], ["O", 0.4172, 0.5852, 0.2201], ["Er", 0.8606, 0.6477, 0.531], ["O", 0.4542, 0.214, 0.0645], ["Er", 0.7352, 0.4141, 0.6867], ["Er", 0.1237, 0.0423, 0.5963], ["O", 0.1377, 0.573, 0.8577], ["Er", 0.1492, 0.5098, 0.0366], ["O", 0.7887, 0.1031, 0.9347], ["Er", 0.8341, 0.0119, 0.1144], ["O", 0.526, 0.5245, 0.4473], ["O", 0.2312, 0.3847, 0.1749], ["O", 0.4979, 0.041, 0.7078], ["O", 0.8568, 0.0317, 0.3119], ["Mg", 0.229, 0.5708, 0.7057], ["O", 0.2644, 0.9222, 0.5215], ["O", 0.6811, 0.3075, 0.5358], ["Mg", 0.3254, 0.2624, 0.5735], ["O", 0.1853, 0.8548, 0.2601], ["O", 0.0005, 0.4176, 0.9787], ["O", 0.7523, 0.0944, 0.6397], ["O", 0.6467, 0.0004, 0.1674], ["Mg", 0.7349, 0.3667, 0.1915], ["O", 0.7843, 0.5024, 0.8543], ["O", 0.3987, 0.9811, 0.3139], ["Er", 0.6765, 0.8763, 0.3231], ["O", 0.9132, 0.6866, 0.9318], ["O", 0.9325, 0.2124, 0.5108], ["Er", 0.524, 0.6886, 0.0648], ["O", 0.2622, 0.0371, 0.0269], ["O", 0.8892, 0.3067, 0.7703], ["O", 0.2812, 0.3823, 0.9502], ["Mg", 0.2039, 0.32, 0.3392], ["O", 0.7339, 0.3047, 0.0335], ["Mg", 0.0545, 0.341, 0.5531], ["Mg", 0.7417, 0.9295, 0.5883], ["O", 0.6898, 0.6077, 0.6408]]}, "run_times": ["r²SCAN and HSE06 on the channel's crystal in our DFT code (4 atoms): 11 s on 16 vCPUs (Intel Xeon).", "melt, quench and vibrations of the glass with PET-MAD, 6 runs (108 atoms): 2,392 to 3,002 s each on 4 vCPUs (AMD EPYC).", "r²SCAN relaxation of the glass in our DFT code, 6 runs (108 atoms): 88 to 420 s each on 16 vCPUs (AMD EPYC, Intel Xeon).", "levels of the glass in our DFT code, once with HSE06 and twice with dielectric-dependent PBE0, 6 runs (108 atoms): 273 to 500 s each on 16 vCPUs (AMD EPYC, Intel Xeon).", "melt and quench of the insulator on the channel with PET-MAD, 10 runs (294 atoms): 1,045 to 2,207 s each on 16 vCPUs (AMD EPYC).", "r²SCAN relaxation of the stack in our DFT code, 10 runs (384 atoms): 454 to 1,208 s each on 16 vCPUs (AMD EPYC, Intel Xeon)."]}